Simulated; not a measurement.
{"formula": "Cs8Au2S3", "space_group": "Cmmm", "property": "Mössbauer parameters", "of": {"nucleus": "197Au"}, "method": {"name": "r²SCAN+rVV10", "program": "dft", "known_error": "Those of linear gold(I) were 11 to 38% too small, and those of square-planar gold(III) up to 1.9 mm/s off, most of all where the measured one is near zero."}, "notes": ["Spin–orbit coupling is left out, which can move the gradients at and beside Au. In our tests it moved some heavy elements' by next to nothing, and Bi's in Bi₂Se₃ by over half.", "The line was fitted to shifts from −1.47 to +2.45 mm/s, so one outside that range may be further off.", "The remaining notes are on the crystal's structure and ground state.", "The gap in r²SCAN+rVV10 is typically 20 to 30% too narrow, by our tests."], "structure": {"cell": {"a": 11.86, "b": 16.757, "c": 5.791}, "sites": [["Cs", "4i", 0, 0.1218, 0], ["Cs", "4i", 0, 0.3926, 0], ["Cs", "8q", 0.2338, 0.388, 0.5], ["Au", "4j", 0, 0.2437, 0.5], ["S", "2c", 0.5, 0, 0.5], ["S", "4g", 0.2234, 0, 0]], "relaxed_in": "r²SCAN+rVV10", "starting_structure": "a calculated one from the Alexandria database"}, "values": {"sites": {"Au": {"isomer_shift_mm_per_s": null, "quadrupole_splitting_mm_per_s": -0.31, "Vzz_1e21_V_per_m2": -2.89, "asymmetry": 0.25, "Vzz_axis": "along b"}}}, "ground_state": {"method": "r²SCAN+rVV10", "program": "dft", "energy_above_hull_meV_per_atom": 81, "magnetic_order": "none"}, "notes_on_the_results": {"notes": ["The parameters are for atoms at rest. Velocities are for the γ ray of 77.3 keV. The splitting has the sign of eQVzz, for the ground level's tabulated quadrupole moment Q of +547 mb (Stone, IAEA, INDC(NDS)-0833, 2021).", "At Au the isomer shift comes out as +8.51 mm/s.", "By Löwdin's projections in the DFT code, Au's d orbitals hold 9.83 electrons, and dxy + dx²−y² − (dxz + dyz)/2 − dz² is 0.00, with z along the axis of Vzz. These counts move charge from anions to cations, so they compare only between sites with like neighbours, and to about 0.03 electron. A positive imbalance makes Vzz more positive, but uneven p orbitals, which aren't counted, often outweigh it.", "The isomer shift is against a source in Pt, from the density at the nucleus by a straight line that is fitted to the measured shifts of 12 sites. It misses those by nearly a fifth of their range, so the shift isn't given as a value."]}, "run_times": {"this_property": ["r²SCAN+rVV10 single point with electric field gradients (13 atoms, 80 k-points): 38 s on 4 vCPUs (Intel Xeon).", "r²SCAN+rVV10 single point (13 atoms, 80 k-points): 26 s on 4 vCPUs (AMD EPYC).", "Together these used 4.3 vCPU-minutes."]}}